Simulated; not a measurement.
{"formula": "MgGaSb", "space_group": "Pnma", "property": "Bader charges", "method": {"name": "r²SCAN, with Bader's analysis of the density", "program": "our DFT code", "known_error": "In our tests on over 100 crystals, our DFT code's and VASP's mean charges of an element differed by 0.01 e in the median, and by about 0.3 e at most, in perchlorates, where our DFT code's match a calculation with all the electrons."}, "notes": ["A Bader charge is not an oxidation state: in a salt it's usually smaller, and in an alloy it also counts how the atoms share the space.", "Our own script averages the atoms' charges, and gives any maximum of the density on a bond between two like atoms of a non-metal or metalloid to those atoms.", "Electrons between the atoms, as in an electride, count as an atom's unless the density has a maximum there.", "The values leave out spin–orbit coupling."], "values": {"mean_charges_e": {"Mg": 1.55, "Ga": 0.08, "Sb": -1.63}, "mean_basin_volumes_Å3": {"Mg": 7.5, "Ga": 23.8, "Sb": 42.2}}, "structure": {"cell": {"a": 7.465, "b": 4.77, "c": 8.26}, "sites": [["Mg", "4c", 0.1312, 0.25, 0.0757], ["Ga", "4c", 0.0037, 0.25, 0.6881], ["Sb", "4c", 0.2377, 0.25, 0.4112]], "relaxed_in": "r²SCAN", "starting_structure": "a calculated one from the Alexandria database"}, "ground_state": {"method": "r²SCAN", "program": "our DFT code", "energy_above_hull_meV_per_atom": 184, "magnetic_order": "none"}, "run_times": {"this_property": ["Our DFT code, r²SCAN single point with Bader charges (12 atoms, 320 k-points): 10 s on 16 vCPUs (AMD EPYC)."]}}